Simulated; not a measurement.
{"material": "Au(001) on ReO₃(110) (rhenium trioxide structure)", "family": "metal films on metallic oxides", "design": {"metal": "Au(001)", "substrate": "ReO3(110)"}, "interface": "Au(001) on ReO₃(110) (rhenium trioxide structure)", "metal_structure": "fcc", "model": "A clean film on a clean face, at 0 K. It is strained to a common cell with at least six of its atoms to a layer, and never to a smaller one or a multiple of that, even where the two lattices match, so it usually meets the face at many different sites. The work of adhesion is the work to part them, or twice the metal's surface energy if that is less. The contact angle follows from it by the Young–Dupré equation.", "method": "r²SCAN+rVV10 with PAW at 450 eV, in the DFT code. The learned potential PET-MAD searched for the face's reconstruction and the film's placing, and DFT relaxed the lowest that it found, with the ceramic's lower half held and the film's outer layers rigid. There is no dipole correction. The ceramic's surface energy is that of the lowest reconstruction that PET-MAD found in short searches of the face's smallest cell and of larger ones, by r²SCAN+rVV10, with its own PAW datasets and a smooth cutoff centred on 540 eV. It was relaxed on the slab's top, and the underside's share was taken off, so that the value is for a slab with it on both faces. A longer search might lower it. Each material's crystal, the ceramic's surface energy, the metal's and an insulator's band edges were calculated once beforehand, and aren't among this design's timed runs. The crystals and edges are from the DFT code, and a surface energy whose method isn't given above is from the DFT code.", "check_against_measurements": {"summary": "No measurement of wetting was found for these crystals, so the values are unchecked. On insulating oxides and halides, the same method's changes were 0.73 J/m² off, against 0.84 for predicting none.", "properties": {}}, "known_limit": "There is no Hubbard U, and no spin unless the metal is a magnet, so the oxide's metal ions at the cut face may be poorly described.", "warnings": ["This face is polar, so half of its outermost plane was moved to the slab's other side. A real one may be compensated otherwise."], "caution": "Some of these results are doubtful; see the notes after them.", "work_of_adhesion_J_per_m2": null, "work_to_part_J_per_m2": null, "work_to_part_before_sides_relax_J_per_m2": null, "work_to_part_by_PET_MAD_J_per_m2": null, "given_back_as_sides_relax_J_per_m2": null, "contact_angle_degrees": null, "metal_surface_energy_J_per_m2": 1.39, "ceramic_surface_energy_mean_of_both_faces_J_per_m2": 0.85, "first_layer_above_highest_ceramic_atom_angstrom": 2.16, "first_layer_to_nearest_ceramic_atom": {"Au–O": {"least_angstrom": 2.32, "mean_angstrom": 2.87, "film_atoms": 12, "film_atoms_near_the_least": 4, "near_means_within_angstrom": 0.35}, "Au–Re": {"least_angstrom": 4.0, "mean_angstrom": 4.35, "film_atoms": 12, "film_atoms_near_the_least": 4, "near_means_within_angstrom": 0.35}}, "in_the_top_angstrom_of_a_cell_of_the_bare_face": "1 O, for the reconstruction under the film", "area_angstrom2": 98.9, "film_principal_strains": [0.0199, -0.0384], "angle_as_laid_between_film_shortest_in_plane_bond_and_face_shortest_repeat_degrees": 27.9, "k_mesh": [4, 2, 1], "crystals": ["ReO₃ is indexed in Pm-3m, with a = 3.740 Å, as DFT relaxed it. It started from the Crystallography Open Database's entry 1010031, which PET-MAD relaxed first."], "structure_relaxed_by_PET_MAD": {"cell_angstrom": [[-5.29, 3.74, 0.0], [-10.579, -11.221, 0.0], [0.0, 0.0, 30.699]], "elements": ["O", "O", "O", "O", "O", "Re", "Re", "Re", "Re", "Re", "O", "O", "O", "O", "O", "O", "O", "O", "O", "O", "O", "O", "O", "O", "O", "Re", "Re", "Re", "Re", "Re", "O", "O", "O", "O", "O", "O", "O", "O", "O", "O", "O", "O", "O", "O", "O", "Re", "Re", "Re", "Re", "Re", "O", "O", "O", "O", "O", "O", "O", "O", "O", "O", "O", "O", "O", "O", "O", "Re", "Re", "Re", "Re", "Re", "O", "O", "O", "O", "O", "O", "O", "O", "O", "O", "Au", "Au", "Au", "Au", "Au", "Au", "Au", "Au", "Au", "Au", "Au", "Au", "Au", "Au", "Au", "Au", "Au", "Au", "Au", "Au", "Au", "Au", "Au", "Au", "Au", "Au", "Au", "Au", "Au", "Au", "Au", "Au", "Au", "Au", "Au", "Au", "Au", "Au", "Au", "Au", "Au", "Au", "Au", "Au", "Au", "Au", "Au", "Au"], "positions_angstrom": [[-0.023, 0.001, 5.5], [-10.602, -3.739, 5.5], [-10.602, -7.48, 5.5], [-5.312, 0.001, 5.5], [-5.312, -3.739, 5.5], [-10.569, -7.484, 7.196], [-5.28, -3.743, 7.196], [-10.569, -3.743, 7.196], [-15.859, -7.484, 7.196], [-5.28, -0.003, 7.196], [-10.569, -5.611, 7.261], [-5.279, -1.871, 7.261], [-10.569, -1.871, 7.261], [-10.569, -9.351, 7.261], [-5.279, 1.87, 7.261], [-14.418, -7.48, 8.269], [-9.129, -3.74, 8.269], [-9.129, -7.48, 8.269], [-3.839, 0.0, 8.269], [-3.839, -3.74, 8.269], [-11.963, -7.48, 8.324], [-6.673, -3.74, 8.324], [-11.963, -3.74, 8.324], [-1.383, 0.0, 8.324], [-6.673, 0.0, 8.324], [-13.222, -7.48, 9.772], [-7.932, -3.74, 9.772], [-7.932, -7.48, 9.772], [-2.642, 0.0, 9.772], [-7.932, 0.0, 9.772], [-13.226, -5.61, 9.753], [-7.936, -1.87, 9.753], [-7.936, -5.61, 9.753], [-2.646, 1.87, 9.753], [-2.646, -1.87, 9.753], [-11.902, -7.481, 11.059], [-6.612, -3.74, 11.059], [-11.902, -3.74, 11.059], [-1.322, 0.0, 11.059], [-6.612, 0.0, 11.059], [-14.546, -7.481, 11.059], [-9.257, -3.74, 11.059], [-9.257, -7.481, 11.059], [-3.967, 0.0, 11.059], [-3.967, -3.74, 11.059], [-10.588, -7.481, 12.351], [-5.294, -3.74, 12.355], [-10.586, -3.742, 12.35], [-0.009, -0.002, 12.357], [-5.296, -0.001, 12.352], [-10.574, -5.612, 12.391], [-5.28, -1.872, 12.394], [-10.581, -1.872, 12.396], [-10.569, -9.353, 12.399], [-5.291, 1.868, 12.393], [-14.727, -7.502, 13.916], [-9.416, -3.738, 13.887], [-9.454, -7.474, 13.923], [-4.131, 0.005, 13.897], [-4.122, -3.748, 13.892], [-11.91, -7.486, 13.742], [-6.588, -3.728, 13.78], [-11.88, -3.753, 13.772], [-1.318, 0.001, 13.765], [-6.6, -0.01, 13.764], [-13.243, -7.484, 14.935], [-7.961, -3.742, 14.935], [-7.962, -7.483, 14.926], [-2.674, -0.003, 14.945], [-7.948, -0.001, 14.942], [-13.262, -5.614, 14.896], [-7.96, -1.874, 14.938], [-7.949, -5.612, 14.893], [-2.658, 1.868, 14.941], [-2.666, -1.873, 14.916], [-13.133, -7.453, 16.684], [-7.944, -3.772, 16.686], [-7.902, -7.482, 16.666], [-2.672, -0.01, 16.698], [-7.843, 0.002, 16.692], [-7.258, 0.618, 18.883], [-5.989, -1.921, 18.945], [-4.707, -4.393, 18.934], [-8.664, -3.122, 18.891], [-7.298, -5.653, 18.931], [-11.277, -4.412, 18.933], [-9.95, -6.865, 18.938], [-13.935, -5.619, 18.933], [-12.568, -8.155, 18.88], [-11.229, -10.624, 18.927], [-15.237, -9.355, 18.946], [-3.394, -0.667, 18.882], [-1.382, -1.284, 20.993], [-5.328, -0.024, 21.011], [-3.988, -2.508, 20.996], [-7.977, -1.268, 20.997], [-6.664, -3.768, 21.03], [-10.602, -2.524, 21.01], [-9.289, -5.009, 21.018], [-7.973, -7.507, 21.027], [-11.953, -6.265, 21.017], [-10.64, -8.749, 21.008], [-14.576, -7.505, 21.03], [-13.255, -10.002, 20.993], [-7.32, 0.601, 23.149], [-5.997, -1.892, 23.149], [-4.675, -4.386, 23.149], [-8.642, -3.139, 23.149], [-7.32, -5.633, 23.149], [-11.287, -4.386, 23.149], [-9.964, -6.88, 23.149], [-13.932, -5.633, 23.149], [-12.609, -8.126, 23.149], [-11.287, -10.62, 23.149], [-15.254, -9.373, 23.149], [-3.352, -0.646, 23.149], [-1.369, -1.269, 25.199], [-5.336, -0.022, 25.199], [-4.014, -2.516, 25.199], [-7.981, -1.269, 25.199], [-6.658, -3.763, 25.199], [-10.626, -2.516, 25.199], [-9.303, -5.009, 25.199], [-7.981, -7.503, 25.199], [-11.948, -6.256, 25.199], [-10.626, -8.75, 25.199], [-14.593, -7.503, 25.199], [-13.27, -9.996, 25.199]]}, "structure_relaxed_by_DFT": {"cell_angstrom": [[-5.29, 3.74, 0.0], [-10.579, -11.221, 0.0], [0.0, 0.0, 30.699]], "elements": ["O", "O", "O", "O", "O", "Re", "Re", "Re", "Re", "Re", "O", "O", "O", "O", "O", "O", "O", "O", "O", "O", "O", "O", "O", "O", "O", "Re", "Re", "Re", "Re", "Re", "O", "O", "O", "O", "O", "O", "O", "O", "O", "O", "O", "O", "O", "O", "O", "Re", "Re", "Re", "Re", "Re", "O", "O", "O", "O", "O", "O", "O", "O", "O", "O", "O", "O", "O", "O", "O", "Re", "Re", "Re", "Re", "Re", "O", "O", "O", "O", "O", "O", "O", "O", "O", "O", "Au", "Au", "Au", "Au", "Au", "Au", "Au", "Au", "Au", "Au", "Au", "Au", "Au", "Au", "Au", "Au", "Au", "Au", "Au", "Au", "Au", "Au", "Au", "Au", "Au", "Au", "Au", "Au", "Au", "Au", "Au", "Au", "Au", "Au", "Au", "Au", "Au", "Au", "Au", "Au", "Au", "Au", "Au", "Au", "Au", "Au", "Au", "Au"], "positions_angstrom": [[-0.023, 0.001, 5.5], [-10.602, -3.739, 5.5], [-10.602, -7.48, 5.5], [-5.312, 0.001, 5.5], [-5.312, -3.739, 5.5], [-10.569, -7.484, 7.196], [-5.28, -3.743, 7.196], [-10.569, -3.743, 7.196], [-15.859, -7.484, 7.196], [-5.28, -0.003, 7.196], [-10.569, -5.611, 7.261], [-5.279, -1.871, 7.261], [-10.569, -1.871, 7.261], [-10.569, -9.351, 7.261], [-5.279, 1.87, 7.261], [-14.418, -7.48, 8.269], [-9.129, -3.74, 8.269], [-9.129, -7.48, 8.269], [-3.839, 0.0, 8.269], [-3.839, -3.74, 8.269], [-11.963, -7.48, 8.324], [-6.673, -3.74, 8.324], [-11.963, -3.74, 8.324], [-1.383, 0.0, 8.324], [-6.673, 0.0, 8.324], [-13.222, -7.48, 9.772], [-7.932, -3.74, 9.772], [-7.932, -7.48, 9.772], [-2.642, 0.0, 9.772], [-7.932, 0.0, 9.772], [-13.226, -5.61, 9.753], [-7.936, -1.87, 9.753], [-7.936, -5.61, 9.753], [-2.646, 1.87, 9.753], [-2.646, -1.87, 9.753], [-11.902, -7.481, 11.059], [-6.612, -3.74, 11.059], [-11.902, -3.74, 11.059], [-1.322, 0.0, 11.059], [-6.612, 0.0, 11.059], [-14.546, -7.481, 11.059], [-9.257, -3.74, 11.059], [-9.257, -7.481, 11.059], [-3.967, 0.0, 11.059], [-3.967, -3.74, 11.059], [-10.582, -7.481, 12.349], [-5.288, -3.74, 12.354], [-10.577, -3.74, 12.348], [-0.0, -0.001, 12.355], [-5.289, -0.0, 12.35], [-10.578, -5.611, 12.375], [-5.27, -1.87, 12.379], [-10.592, -1.87, 12.378], [-10.566, -9.351, 12.379], [-5.307, 1.87, 12.379], [-14.614, -7.513, 13.819], [-9.302, -3.724, 13.793], [-9.357, -7.467, 13.845], [-4.033, 0.035, 13.817], [-4.021, -3.767, 13.805], [-11.869, -7.494, 13.782], [-6.55, -3.708, 13.813], [-11.817, -3.755, 13.828], [-1.275, 0.025, 13.801], [-6.555, -0.035, 13.805], [-13.219, -7.479, 14.946], [-7.939, -3.741, 14.945], [-7.934, -7.48, 14.928], [-2.652, -0.0, 14.946], [-7.928, 0.001, 14.944], [-13.244, -5.608, 14.912], [-7.941, -1.872, 15.021], [-7.918, -5.612, 14.905], [-2.635, 1.872, 15.024], [-2.647, -1.87, 14.892], [-13.15, -7.409, 16.693], [-7.996, -3.814, 16.693], [-7.914, -7.475, 16.665], [-2.68, -0.064, 16.693], [-7.892, 0.059, 16.691], [-7.236, 0.633, 18.843], [-6.002, -1.918, 18.865], [-4.743, -4.388, 18.868], [-8.678, -3.089, 18.833], [-7.31, -5.66, 18.852], [-11.277, -4.412, 18.861], [-9.963, -6.865, 18.862], [-13.932, -5.61, 18.856], [-12.566, -8.188, 18.832], [-11.204, -10.627, 18.866], [-15.233, -9.354, 18.862], [-3.426, -0.679, 18.835], [-1.376, -1.275, 20.895], [-5.33, -0.025, 20.91], [-3.995, -2.516, 20.894], [-7.984, -1.263, 20.891], [-6.678, -3.768, 20.916], [-10.613, -2.525, 20.908], [-9.289, -5.009, 20.903], [-7.975, -7.506, 20.915], [-11.952, -6.264, 20.903], [-10.628, -8.748, 20.91], [-14.563, -7.506, 20.918], [-13.255, -10.01, 20.89], [-7.317, 0.598, 22.986], [-5.994, -1.896, 22.986], [-4.672, -4.39, 22.986], [-8.639, -3.143, 22.986], [-7.317, -5.636, 22.986], [-11.284, -4.39, 22.986], [-9.961, -6.883, 22.986], [-13.929, -5.636, 22.986], [-12.606, -8.13, 22.986], [-11.284, -10.624, 22.986], [-15.251, -9.377, 22.986], [-3.349, -0.649, 22.986], [-1.366, -1.273, 25.037], [-5.333, -0.026, 25.037], [-4.011, -2.519, 25.037], [-7.978, -1.273, 25.037], [-6.655, -3.766, 25.037], [-10.623, -2.519, 25.037], [-9.3, -5.013, 25.037], [-7.978, -7.506, 25.037], [-11.945, -6.26, 25.037], [-10.623, -8.753, 25.037], [-14.59, -7.506, 25.037], [-13.267, -10.0, 25.037]]}, "notes_on_the_results": {"warnings": ["The film wasn't laid on the reconstruction whose surface energy is given, but on a costlier one. On the lower one its height, its structure and any barrier could differ a good deal."], "why_null": "Values of work_of_adhesion_J_per_m2, work_to_part_J_per_m2, work_to_part_before_sides_relax_J_per_m2, work_to_part_by_PET_MAD_J_per_m2, given_back_as_sides_relax_J_per_m2 and contact_angle_degrees that aren't known to be sound are left out."}, "run_times": ["search of a film's placings with PET-MAD (128 atoms): 106 s on 16 vCPUs (AMD EPYC).", "r²SCAN+rVV10 relaxation of a slab, 5 runs (48 to 128 atoms): 53 to 484 s each on 16 vCPUs (AMD EPYC, Intel Xeon)."]}